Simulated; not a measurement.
{"formula": "CaCuIn5", "space_group": "P4/mmm", "property": "relaxed structure and formation energy", "method": {"name": "r²SCAN", "program": "dft", "known_error": "On alloys and other crystals with few anions or none in our tests, it missed measured formation enthalpies by 0.05 eV per atom and volumes by 1.5% on average. Its competing phases and elements may have used any of our builds. Put on one zero, their energies agreed within 0.13 meV per atom in nine of ten, but about one magnetic run in fifty ended in another state."}, "notes": ["A learned potential took the relaxation's first steps, and DFT finished it. No distortion of lower symmetry was looked for, except any that an order of spins or orbitals brings, so the crystal may be unstable against one.", "The hull is built from a list of measured and predicted phases of these elements, in the same method. Most of those were relaxed by a learned potential and then loosely by DFT, which in a few left the potential's cell as it was.", "In our tests the cohesive energies of 22 transition metals missed by 0.4 eV per atom on average, and a compound carries its elements' errors in proportion.", "The states at the Fermi level are averaged over about 0.1 eV.", "A label such as In1 counts that element's sites, in the structure's order.", "The formation energy is relative to fcc Ca, fcc Cu and tetragonal In.", "Our list of phases has no other structure of this formula, so none was compared."], "structure": {"cell": {"a": 4.685, "c": 7.524}, "sites": [["Ca", "1a", 0, 0, 0], ["Cu", "1b", 0, 0, 0.5], ["In", "1c", 0.5, 0.5, 0], ["In", "4i", 0, 0.5, 0.3008]], "relaxed_in": "r²SCAN", "before_relaxation": {"source": "a calculated one from the Alexandria database", "space_group": "P4/mmm", "cell": {"a": 4.761, "c": 7.595}, "sites": [["Ca", "1a", 0, 0, 0], ["Cu", "1b", 0, 0, 0.5], ["In", "1c", 0.5, 0.5, 0], ["In", "4i", 0, 0.5, 0.3]]}}, "values": {"formation_energy_eV_per_atom": -0.254, "energy_above_hull_meV_per_atom": 34, "cohesive_energy_eV_per_atom": 2.82, "band_gap_eV": 0.0, "states_at_fermi_level_per_eV_per_atom": 0.38, "unenhanced_sommerfeld_coefficient_mJ_per_K2_per_mol_of_atoms": 0.9, "density_g_per_cm3": 6.81, "volume_Å3_per_atom": 23.59, "magnetic_order": "none", "dimensions_of_bonding": 3, "is_polar": false, "nearest_neighbours_Å": {"Cu–In": 2.78, "In–In": 3.0, "Ca–In": 3.26}, "neighbours": {"Ca": "12 In (8 at 3.26 and 4 at 3.31 Å)", "Cu": "8 In at 2.78 Å [cube]", "In1": "8 In at 3.26 Å and 4 Ca at 3.31 Å [cuboctahedron]", "In2": "2 Cu at 2.78 Å, 7 In (1 at 3.00, 2 at 3.26 and 4 at 3.31 Å) and 2 Ca at 3.26 Å"}, "shortest_distances_of_other_pairs_Å": {"Ca–Cu": 3.76}, "lowest_mixture_of_other_formulas": [{"formula": "CaIn2", "space_group": "P6_3/mmc", "share_of_atoms": 0.429, "formation_energy_eV_per_atom": -0.594, "structure_is_from": "the Materials Project"}, {"formula": "CuIn2", "space_group": "Fm-3m", "share_of_atoms": 0.429, "formation_energy_eV_per_atom": -0.078, "structure_is_by_analogy": true}, {"formula": "In", "share_of_atoms": 0.143}], "energy_above_that_mixture_meV_per_atom": 34}, "notes_on_the_results": {"notes": ["The relaxed crystal is itself among the listed phases, one from Alexandria.", "No moments survive from a start with parallel spins."]}, "run_times": {"relaxation_and_ground_state": ["The learned potential PET-MAD, first guess at the structure, which DFT may not use (7 atoms): 9 s on 4 vCPUs (AMD EPYC).", "r²SCAN single point, 4 runs (7 atoms): from 10 s (75 k-points, spin-polarised) to 11 s (192 k-points, spin-polarised, light settings) on 4 vCPUs (Intel Xeon), summing to 42 s.", "r²SCAN relaxation (7 atoms, 256 k-points, 9 steps): 12 s on 4 vCPUs (AMD EPYC 9R45).", "r²SCAN relaxation (7 atoms, 512 k-points, 6 steps): 7 s on 16 vCPUs (AMD EPYC).", "r²SCAN single point with band energies (7 atoms, 294 k-points, bands at 138 k-points): 6 s on 16 vCPUs (AMD EPYC).", "Together these used 7.7 vCPU-minutes."]}}